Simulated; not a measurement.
{"formula": "Ca2AlVO6", "space_group": "P2_1/c", "property": "effective masses", "method": {"name": "r²SCAN without spin–orbit coupling or phonons, as the bare bands' conductivity masses, averaged over each edge's carriers at 300 K", "program": "The DFT code and BoltzTraP2 26.3.1", "known_error": "In our tests against HSE06 with spin–orbit coupling, r²SCAN's mean masses were 8% off for the electrons of 12 semiconductors and 13% off for the holes of nine, which were mostly too light."}, "notes": ["A carrier's mass is the harmonic mean over directions.", "The distance to the next band is the least at one k-point, among the states within 0.1 eV of the edge.", "Coordinates of k are in the reciprocal axes of the conventional cell.", "The remaining notes are on the crystal's structure and ground state.", "The gap in r²SCAN is typically 20 to 30% too narrow, by our tests."], "values": {"electron_mass_mₑ": 1.8, "electron_masses_by_direction_mₑ": {"along b": 1.7, "at 13° from [10−1]": 1.8, "at 22° from [101]": 1.9}, "electron_density_of_states_mass_mₑ": 4.0, "effective_density_of_conduction_states_at_300_K_per_cm3": 2e+20, "conduction_bottom_at": "Γ", "distance_to_the_next_conduction_band_eV": 0.0, "hole_mass_mₑ": 2.8, "hole_masses_by_direction_mₑ": {"at 8° from the normal to the ab plane": 2.5, "at 8° from a": 2.8, "along b": 3.1}, "hole_density_of_states_mass_mₑ": 9.7, "effective_density_of_valence_states_at_300_K_per_cm3": 7.6e+20, "valence_top_at": "near k = (0.33, 0.33, −0.33)", "distance_to_the_next_valence_band_eV": 0.0}, "structure": {"cell": {"a": 5.248, "b": 5.266, "c": 9.087, "beta": 125.24}, "sites": [["Ca", "4e", 0.2545, 0.0274, 0.7496], ["Al", "2a", 0, 0, 0], ["V", "2d", 0.5, 0, 0.5], ["O", "4e", 0.1936, 0.0086, 0.2516], ["O", "4e", 0.2515, 0.7184, 0.03], ["O", "4e", 0.3123, 0.2211, 0.0303]], "relaxed_in": "r²SCAN", "starting_structure": "a calculated one from the Alexandria database"}, "ground_state": {"method": "r²SCAN", "program": "dft", "energy_above_hull_meV_per_atom": 46, "magnetic_order": "none"}, "run_times": {"this_property": ["r²SCAN single point with band energies, 5 runs (20 atoms, 48 k-points): from 9 s (bands at 78 k-points) to 25 s (bands at 320 k-points) on 16 vCPUs (AMD EPYC), summing to 98 s.", "r²SCAN single point with band energies, 2 runs (20 atoms, 48 k-points): 9 s (bands at 1 k-point) and 11 s (bands at 8 k-points) on 4 vCPUs (AMD EPYC).", "BoltzTraP2, band interpolation and Boltzmann transport (20 atoms, 12 bands, 607 irreducible k-points): 47 s on 4 vCPUs (AMD EPYC).", "Together these used 31 vCPU-minutes."]}}